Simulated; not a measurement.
{"step": "SiI2OCH(CH3)2* → CH3CH(CH3)O* + SiI2*", "face": "Ti₅Si₃(0001)", "about": "Part of a network of reactions for the thermal atomic layer deposition of Ti5Si3 on itself. The slab was cut from the crystal at rev-vdW-DF2's lattice (a = 7.444, c = 5.105 Å), and is 7.7 Å thick, with its lowest 53% of atoms held and Si and Ti outermost. In rev-vdW-DF2 it had the lowest surface energy of 13 endings of 3 low-index faces that aren't polar, each in its smallest cell, at chemical potentials midway between those of the film's equilibria with its two neighbouring solids. It's a magnet in rev-vdW-DF2, with up to 0.3 μB on an atom, and the learned potentials that proposed its structures take no spin. In rev-vdW-DF2's tests of this slab with Cl, CO and an adatom, a finer k-mesh than the energies' moved an energy of adsorption by up to 0.005 eV (0.2%), and more held layers by 0.08 eV (3.8%), where the percentages are of those energies' mean size. The moments lie in the slab's held underside, and the calculated crystal has none. They vary by a few μB a cell with the method and the k-mesh, at little cost in energy. r²SCAN+rVV10 would make the clean slab a stronger magnet, and 10 meV an atom lower than without spin, but that state isn't used.", "method": "Plane-wave PAW DFT in our DFT code. rev-vdW-DF2 made the structures and vibrations, from starts that learned potentials proposed, and r²SCAN+rVV10, optB88-vdW and RPBE are single points on those structures. optB88-vdW is close kin to rev-vdW-DF2, so their agreement shows little, and RPBE has no dispersion, so it binds large fragments too weakly. A star marks what is adsorbed. Each fragment is alone in its cell on a clean face, where a film that grows is crowded and rough. Energies are electronic, with no zero-point energy unless they say so. The slab is Ti54Si36, with its lowest 48 atoms held, in a cell of 1.44 nm² by 25 Å, with a dipole correction. Its k-mesh is 2×2 shifted for structures and 3×3 shifted for energies, which are extrapolated from a Gaussian smearing of 0.2 eV. Each energy had a search for lower electronic states. rev-vdW-DF2's also tested for a magnet, and the other methods have spin only where it found one. Wavenumbers are with the slab held still, so by the reduced mass the stretch of a bond to one of its atoms is too low, by up to about half where that atom is much the lighter. Reactants and products are each at their lowest found, and apart, from runs that aren't among those timed here. Atoms count as bonded within 1.22 times the sum of their covalent radii plus 0.1 Å, and hollows of different stacking aren't told apart.", "search": "The learned potential PET-MAD began 18 scans and 40 guesses with the bonds half made, and refined the lowest, which it also tried at 24 other places. Another learned potential climbed from 32 copies of the lowest tops. A second search began from a low pose of SiI2OCH(CH3)2* that DFT had relaxed, and DFT also tried pulling that apart. DFT tried 5 of the lowest paths, and a lower one may exist. Moves between sites and conformers are taken to be faster than the step. One calculator jumped between all these structures, which is the likely cause of any warning on its trajectory's energy.", "known_errors": ["Against 15 barriers of small molecules on Ru, Rh, Ir and NiAl, derived from measurements (three are those of functionals that match molecular beams, one of them RPBE), the mean absolute error was 0.41 eV (46% of the mean size) in rev-vdW-DF2, 0.50 (55%) in r²SCAN+rVV10, 0.35 (39%) in optB88-vdW and 0.16 (18%) in RPBE. On average rev-vdW-DF2 put the 7 from the gas 0.56 eV (77%) too low, the 5 splittings on the surface 0.29 eV (31%) too low and the 3 recombinations 0.28 eV (22%) too high. In rev-vdW-DF2, 29 differences between them of over 0.2 eV (0.87 on average) were 58% off, and 86% had the right sign. So rev-vdW-DF2 missed our pass mark (0.2 eV and 25%, with differences under 50% off and 85% right in sign). RPBE met it. Trends between faces are barely tested. No measured case had a halogen, a precursor or a large ligand, or was on Mo or a silicide.", "A random 162 steps were searched again on PET-MAD alone, about three times as hard and from another seed. In rev-vdW-DF2 its top was over 0.1 eV lower (about 14% of a typical barrier) in 24, and that much higher in 11. Only 10 of the lower ones were converged saddles that lead to the products, and those were at most 0.5 eV lower.", "As a test of the program alone, VASP made r²SCAN+rVV10 single points on the same structures for 1099 steps of smaller fragments without spin. Its barriers differed from our DFT code's by a mean 0.004 eV (0.6% of their mean size), and by at most 0.03."], "outcome": "The top is a saddle that was converged on DFT's forces, with a negative curvature along its mode. DFT relaxations from its two sides gave the structures before and after it. Those could stop at 0.05 eV/Å, so either may be a shelf and no true minimum.", "top_above_the_reactants_eV": {"rev-vdW-DF2": 1.0, "r²SCAN+rVV10": 1.23, "optB88-vdW": 0.98, "RPBE": 0.91, "range": "0.32 eV, 31% of their mean size (0.25 eV without RPBE)"}, "reaction_energy_eV": {"rev-vdW-DF2": -1.18, "r²SCAN+rVV10": -1.16, "optB88-vdW": -1.14, "RPBE": -0.9, "range": "0.28 eV, 26% of their mean size (0.04 eV without RPBE)", "signs": "agree"}, "rates": {"about": "By transition-state theory, at kT/h over the highest in free energy of the top and the two sides, with no tunnelling, diffusion or count of equivalent paths. Where two fragments meet, a constant is per site, and is to be multiplied by both coverages. The adsorbate's atoms vibrate harmonically on a rigid slab, with imaginary modes and those under 50 cm⁻¹ raised to that, which understates the entropy of what is loosely bound.", "°C": [200, 300, 400], "forward": {"rev-vdW-DF2_zero_point_change_to_the_top_eV": -0.04, "rev-vdW-DF2_prefactor_over_the_top_at_300_°C_per_s": "9.7e+12", "log10_rate_constant_per_s": {"rev-vdW-DF2": [2.8, 4.6, 5.9], "r²SCAN+rVV10": [0.3, 2.6, 4.1], "optB88-vdW": [3.0, 4.8, 6.0], "RPBE": [3.7, 5.3, 6.5], "range": [3.4, 2.7, 2.4], "range_without_RPBE": [2.7, 2.2, 1.9]}}, "backward": {"rev-vdW-DF2_zero_point_change_to_the_top_eV": -0.01, "rev-vdW-DF2_prefactor_over_the_top_at_300_°C_per_s": "1.1e+13", "log10_rate_constant_per_s": {"rev-vdW-DF2": [-10.1, -6.1, -3.2], "r²SCAN+rVV10": [-12.4, -7.9, -4.8], "optB88-vdW": [-9.4, -5.5, -2.7], "RPBE": [-6.2, -2.8, -0.4], "range": [6.2, 5.1, 4.4], "range_without_RPBE": [3.0, 2.4, 2.1]}}}, "in_rev-vdW-DF2": {"apart": {"SiI2OCH(CH3)2*": "O to 1 Ti; Si to 3 Ti; I to 1 Ti (×2)", "CH3CH(CH3)O*": "O to 3 Ti", "SiI2*": "I to 1 Ti (×2); Si to 3 Ti"}, "along_the_path": {"before": {"eV_against_the_top_on_the_structures_mesh": -1.0, "parting_O11–Si12_Å": 1.69, "bonded": "O to 1 Ti; Si to 3 Ti; I to 1 Ti (×2)"}, "top": {"eV_against_the_top_on_the_structures_mesh": 0.0, "parting_O11–Si12_Å": 3.06, "bonded": "O to 1 Ti; Si to 3 Ti; I to 1 Ti (×2)"}, "after": {"eV_against_the_top_on_the_structures_mesh": -0.17, "parting_O11–Si12_Å": 3.23, "bonded": "O to 1 Si and 1 Ti; Si to 3 Ti; I to 1 Ti (×2)"}}, "at_the_top": {"bonds_to_the_slab_Å": {"O11–Ti(s)": [1.84], "Si12–Ti(s)": [2.46, 2.65, 2.65], "I13–Ti(s)": [2.92], "I14–Ti(s)": [2.92]}, "own_bonds_Å": {"C1–C5": 1.52, "C5–C7": 1.52, "C5–O11": 1.42, "Si12–I13": 2.61, "Si12–I14": 2.61}, "bader_charge_e": -1.46, "bader_charges_e": {"C1": 0.03, "C5": 0.51, "C7": 0.03, "O11": -1.12, "Si12": -0.04, "I13": -0.43, "I14": -0.43}, "work_function_eV": {"clean": 4.54, "with_it": 4.42}, "d_band_centre_of_the_bonded_atoms_when_clean_eV": 0.95, "moment_of_the_cell_μB": {"clean": 2.07, "with_it": 1.29}, "largest_move_of_a_slab_atom_Å": 0.5, "wavenumbers_cm-1": "13 36 40 45 51 56 70 90 91 109 120 212 222 225 258 262 321 401 424 517 836 899 913 955 1095 1113 1144 1293 1309 1342 1358 1422 1424 1434 1446 2847 2935 2939 3002 3007 3019 3023", "structure_Å": "C1 0.00 0.00 3.61; H2 0.00 -1.06 3.32; H3 -0.10 0.07 4.70; H4 -0.88 0.49 3.15; C5 1.29 0.68 3.15; H6 2.15 0.18 3.63; C7 1.33 2.17 3.46; H8 0.47 2.68 3.01; H9 2.25 2.61 3.07; H10 1.30 2.33 4.55; O11 1.45 0.47 1.75; Si12 4.09 -1.09 1.74; I13 6.22 0.01 2.78; I14 4.22 -3.48 2.78; Ti(s) 2.38 -0.10 0.27; Ti(s) 4.19 -2.99 -0.10; Ti(s) 5.79 -0.22 -0.10"}}, "doubts": ["Some of these results are doubtful; see the notes after them."], "notes_on_the_results": {"doubts": ["SiI2OCH(CH3)2* has no spin in r²SCAN+rVV10, which would make the slab a stronger magnet. Its energy includes rev-vdW-DF2's change with spin less the clean slab's, of -0.01 eV.", "SiI2OCH(CH3)2* had the program's warning on its electronic state: unconfirmed state.", "CH3CH(CH3)O* has no spin in r²SCAN+rVV10, which would make the slab a stronger magnet. Its energy includes rev-vdW-DF2's change with spin less the clean slab's, of -0.03 eV.", "CH3CH(CH3)O* had the program's warning on its electronic state: unconfirmed state.", "SiI2* has no spin in r²SCAN+rVV10, which would make the slab a stronger magnet. Its energy includes rev-vdW-DF2's change with spin less the clean slab's, of -0.01 eV.", "SiI2* had the program's warning on its electronic state: unconfirmed state.", "On a rigid slab the saddle has no imaginary mode, so its lowest one is left out of the rates.", "The top has no spin in r²SCAN+rVV10, which would make the slab a stronger magnet. Its energy includes rev-vdW-DF2's change with spin less the clean slab's, of 0.00 eV."]}, "run_times": ["a search for a fragment's poses with the learned potential PET-MAD (104 atoms): 1,142 s on 16 vCPUs (AMD EPYC).", "a search for a step's saddles with the learned potential PET-MAD, 2 runs (104 atoms): 1,626 to 3,329 s each on 16 vCPUs (AMD EPYC).", "rev-vdW-DF2 search for a saddle and its ends in our DFT code, with the learned potential PET-MAD choosing the steps, 5 runs (104 atoms): 3,171 to 25,997 s each on 16 vCPUs (AMD EPYC, Intel Xeon).", "rev-vdW-DF2 relaxation of a slab in our DFT code (90 atoms): 360 s on 16 vCPUs (AMD EPYC).", "rev-vdW-DF2 single point on a slab in our DFT code, with a search for lower electronic states, 4 runs (90 to 104 atoms): 38 to 9,352 s each on 16 vCPUs (AMD EPYC, Intel Xeon).", "r²SCAN+rVV10 single point on a slab in our DFT code, with a search for lower electronic states, 2 runs (90 to 104 atoms): 334 to 663 s each on 16 vCPUs (Intel Xeon).", "optB88-vdW single point on a slab in our DFT code, with a search for lower electronic states (90 atoms): 889 s on 16 vCPUs (AMD EPYC).", "RPBE single point on a slab in our DFT code, with a search for lower electronic states (90 atoms): 1,175 s on 16 vCPUs (AMD EPYC).", "searches for saddles and their ends with a learned potential, and not DFT (104 atoms): 23 s on one shared H100.", "rev-vdW-DF2 relaxation of a held top in our DFT code, with the learned potential PET-MAD choosing the steps, 3 runs (104 atoms): 346 to 980 s each on 16 vCPUs (AMD EPYC, Intel Xeon).", "rev-vdW-DF2 single point on a slab in our DFT code, with a search for lower electronic states (104 atoms): 857 s on 32 vCPUs (AMD EPYC).", "optB88-vdW single point on a slab in our DFT code, with a search for lower electronic states (104 atoms): 1,049 s on 32 vCPUs (AMD EPYC).", "RPBE single point on a slab in our DFT code, with a search for lower electronic states (104 atoms): 591 s on 32 vCPUs (Intel Xeon).", "rev-vdW-DF2 force constants of an adsorbate by finite differences in our DFT code, 3 runs (104 atoms): 1,337 to 3,594 s each on 16 vCPUs (Intel Xeon)."]}